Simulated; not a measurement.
{"formula": "Ba3La2Cr2Ti3O15", "space_group": "Cmmm", "property": "infrared spectrum", "method": {"name": "r²SCAN+U (U = 1 eV on Cr and 1.4 eV on Ti), from the harmonic vibrations at Γ and the Born charges, with those charges from Berry phases, and with the electronic permittivity in HSE06", "program": "dft", "known_error": "In our tests of r²SCAN on 200 measured infrared and Raman lines of 41 crystals, half of the frequencies were within 1.6% and nine in ten within 7%, soft ones worst, but no intensity was compared with a measurement; none of those tests was on a magnet."}, "notes": ["In our tests HSE06's electronic permittivity was 5% below the measured one in MnO, and 7 to 25% below PBEsol+U's in four oxides.", "By symmetry, the optical modes are 10Ag + 10B1g + 2B2g + 8B3g, seen in Raman spectra alone; 11B1u + 14B2u + 14B3u, seen in infrared spectra alone; and 3Au, seen in neither.", "Only a few kinds of bond are examined in naming a mode's motion, so it may also stretch others.", "The lines are at their harmonic, transverse frequencies, and a negative one is imaginary. Stability away from Γ wasn't calculated. Intensities are areas, averaged over directions and for a mole of the formula as it's written. A relative one has the largest as 100, and is null where symmetry forbids the line. Brackets give the direction of the field that is absorbed. Only the main shares of the kinetic energy are given.", "The remaining notes are on the crystal's structure and ground state.", "In our tests on oxides, the gap in r²SCAN with a U missed measured ones by 0.5 eV on average, and was about as often too wide as too narrow.", "r²SCAN+U can choose the wrong magnetic order, or give one to a crystal that really has none."], "caution": "Some of these results are doubtful; see the notes after them.", "values": {"infrared_active_lines": 39, "strongest_line_cm-1": null, "as_calculated_for_the_unstable_structure": {"strongest_line_cm-1": 131, "its_intensity_km_per_mol": 5312, "total_intensity_km_per_mol": 39986, "highest_polar_longitudinal_frequency_cm-1": 756, "lines": [{"frequency_cm-1": -66, "symmetry": "B1u (∥ c)", "relative_intensity": 80, "raman_active": false, "kinetic_energy": "Ti 72%, O 25%", "motion": "stretches Ti–O"}, {"frequency_cm-1": -50, "symmetry": "B3u (∥ a)", "relative_intensity": 9, "raman_active": false, "kinetic_energy": "O 91%"}, {"frequency_cm-1": 46, "symmetry": "B3u (∥ a)", "relative_intensity": 3, "raman_active": false, "kinetic_energy": "La 64%, Ti 17%, Ba 16%"}, {"frequency_cm-1": 58, "symmetry": "B3g", "relative_intensity": null, "raman_active": true, "kinetic_energy": "La 94%"}, {"frequency_cm-1": 63, "symmetry": "B1u (∥ c)", "relative_intensity": 20, "raman_active": false, "kinetic_energy": "La 73%, Ba 16%"}, {"frequency_cm-1": 74, "symmetry": "B1g", "relative_intensity": null, "raman_active": true, "kinetic_energy": "La 72%, Ba 17%"}, {"frequency_cm-1": 85, "symmetry": "B1g", "relative_intensity": null, "raman_active": true, "kinetic_energy": "Ba 56%, La 20%"}, {"frequency_cm-1": 86, "symmetry": "B2u (∥ b)", "relative_intensity": 65, "raman_active": false, "kinetic_energy": "La 60%, O 24%"}, {"frequency_cm-1": 88, "symmetry": "B3g", "relative_intensity": null, "raman_active": true, "kinetic_energy": "Ba 77%"}, {"frequency_cm-1": 99, "symmetry": "B3u (∥ a)", "relative_intensity": 10, "raman_active": false, "kinetic_energy": "Ba 66%, O 16%"}, {"frequency_cm-1": 108, "symmetry": "B1u (∥ c)", "relative_intensity": 8, "raman_active": false, "kinetic_energy": "Ba 60%, O 18%"}, {"frequency_cm-1": 113, "symmetry": "B1u (∥ c)", "relative_intensity": 38, "raman_active": false, "kinetic_energy": "Ba 51%, O 19%, Ti 19%"}, {"frequency_cm-1": 114, "symmetry": "B2u (∥ b)", "relative_intensity": 0, "raman_active": false, "kinetic_energy": "Ba 95%"}, {"frequency_cm-1": 118, "symmetry": "Ag", "relative_intensity": null, "raman_active": true, "kinetic_energy": "Ba 93%"}, {"frequency_cm-1": 131, "symmetry": "B3u (∥ a)", "relative_intensity": 100, "raman_active": false, "kinetic_energy": "O 58%, Ba 27%"}, {"frequency_cm-1": 140, "symmetry": "Ag", "relative_intensity": null, "raman_active": true, "kinetic_energy": "La 91%"}, {"frequency_cm-1": 141, "symmetry": "B3u (∥ a)", "relative_intensity": 60, "raman_active": false, "kinetic_energy": "O 50%, Ti 18%, Ba 18%", "motion": "stretches Ti–O"}, {"frequency_cm-1": 146, "symmetry": "B3g", "relative_intensity": null, "raman_active": true, "kinetic_energy": "Ti 66%, O 19%", "motion": "stretches Ti–O"}, {"frequency_cm-1": 150, "symmetry": "B2u (∥ b)", "relative_intensity": 34, "raman_active": false, "kinetic_energy": "Ba 51%, O 34%"}, {"frequency_cm-1": 156, "symmetry": "B1u (∥ c)", "relative_intensity": 23, "raman_active": false, "kinetic_energy": "Ti 59%, O 19%", "motion": "stretches Ti–O"}, {"frequency_cm-1": 178, "symmetry": "B1g", "relative_intensity": null, "raman_active": true, "kinetic_energy": "O 67%, Cr 16%"}, {"frequency_cm-1": 180, "symmetry": "B3g", "relative_intensity": null, "raman_active": true, "kinetic_energy": "O 55%, Cr 17%"}, {"frequency_cm-1": 188, "symmetry": "B1u (∥ c)", "relative_intensity": 17, "raman_active": false, "kinetic_energy": "O 56%, Ba 22%, Ti 19%"}, {"frequency_cm-1": 204, "symmetry": "B2u (∥ b)", "relative_intensity": 22, "raman_active": false, "kinetic_energy": "Ti 61%, O 27%"}, {"frequency_cm-1": 209, "symmetry": "B3u (∥ a)", "relative_intensity": 0, "raman_active": false, "kinetic_energy": "O 39%, Ti 35%, Ba 26%"}, {"frequency_cm-1": 216, "symmetry": "Ag", "relative_intensity": null, "raman_active": true, "kinetic_energy": "Ti 47%, O 41%"}, {"frequency_cm-1": 218, "symmetry": "B1g", "relative_intensity": null, "raman_active": true, "kinetic_energy": "O 90%"}, {"frequency_cm-1": 241, "symmetry": "B1g", "relative_intensity": null, "raman_active": true, "kinetic_energy": "O 77%"}, {"frequency_cm-1": 250, "symmetry": "B3u (∥ a)", "relative_intensity": 4, "raman_active": false, "kinetic_energy": "O 91%"}, {"frequency_cm-1": 263, "symmetry": "Au", "relative_intensity": null, "raman_active": false, "kinetic_energy": "O 100%"}, {"frequency_cm-1": 266, "symmetry": "B1u (∥ c)", "relative_intensity": 0, "raman_active": false, "kinetic_energy": "O 95%"}, {"frequency_cm-1": 266, "symmetry": "B2u (∥ b)", "relative_intensity": 1, "raman_active": false, "kinetic_energy": "O 79%, Ti 19%"}, {"frequency_cm-1": 281, "symmetry": "Ag", "relative_intensity": null, "raman_active": true, "kinetic_energy": "O 60%, Cr 38%"}, {"frequency_cm-1": 282, "symmetry": "B3g", "relative_intensity": null, "raman_active": true, "kinetic_energy": "Cr 57%, O 43%"}, {"frequency_cm-1": 283, "symmetry": "B1g", "relative_intensity": null, "raman_active": true, "kinetic_energy": "O 79%, Ti 18%"}, {"frequency_cm-1": 284, "symmetry": "B2u (∥ b)", "relative_intensity": 3, "raman_active": false, "kinetic_energy": "O 72%, Cr 18%"}, {"frequency_cm-1": 287, "symmetry": "B2u (∥ b)", "relative_intensity": 79, "raman_active": false, "kinetic_energy": "O 49%, Cr 30%"}, {"frequency_cm-1": 289, "symmetry": "B3u (∥ a)", "relative_intensity": 0, "raman_active": false, "kinetic_energy": "O 73%, Ti 22%"}, {"frequency_cm-1": 289, "symmetry": "Au", "relative_intensity": null, "raman_active": false, "kinetic_energy": "O 100%"}, {"frequency_cm-1": 291, "symmetry": "B2g", "relative_intensity": null, "raman_active": true, "kinetic_energy": "O 100%"}, {"frequency_cm-1": 294, "symmetry": "B3u (∥ a)", "relative_intensity": 0, "raman_active": false, "kinetic_energy": "O 96%"}, {"frequency_cm-1": 319, "symmetry": "B1g", "relative_intensity": null, "raman_active": true, "kinetic_energy": "O 62%, Ti 31%", "motion": "stretches Ti–O"}, {"frequency_cm-1": 323, "symmetry": "Au", "relative_intensity": null, "raman_active": false, "kinetic_energy": "O 100%"}, {"frequency_cm-1": 336, "symmetry": "Ag", "relative_intensity": null, "raman_active": true, "kinetic_energy": "O 95%"}, {"frequency_cm-1": 339, "symmetry": "B2u (∥ b)", "relative_intensity": 16, "raman_active": false, "kinetic_energy": "O 93%"}, {"frequency_cm-1": 339, "symmetry": "B1u (∥ c)", "relative_intensity": 30, "raman_active": false, "kinetic_energy": "O 51%, Cr 48%"}, {"frequency_cm-1": 347, "symmetry": "B2g", "relative_intensity": null, "raman_active": true, "kinetic_energy": "O 100%"}, {"frequency_cm-1": 353, "symmetry": "B3g", "relative_intensity": null, "raman_active": true, "kinetic_energy": "O 93%"}, {"frequency_cm-1": 361, "symmetry": "B3u (∥ a)", "relative_intensity": 17, "raman_active": false, "kinetic_energy": "Cr 53%, O 43%"}, {"frequency_cm-1": 405, "symmetry": "B1g", "relative_intensity": null, "raman_active": true, "kinetic_energy": "Cr 62%, O 29%"}, {"frequency_cm-1": 412, "symmetry": "Ag", "relative_intensity": null, "raman_active": true, "kinetic_energy": "O 50%, Cr 36%"}, {"frequency_cm-1": 414, "symmetry": "B2u (∥ b)", "relative_intensity": 0, "raman_active": false, "kinetic_energy": "O 64%, Ti 32%"}, {"frequency_cm-1": 437, "symmetry": "B3u (∥ a)", "relative_intensity": 2, "raman_active": false, "kinetic_energy": "Ti 61%, O 34%"}, {"frequency_cm-1": 439, "symmetry": "B1u (∥ c)", "relative_intensity": 0, "raman_active": false, "kinetic_energy": "O 97%", "motion": "stretches Ti–O"}, {"frequency_cm-1": 458, "symmetry": "B1g", "relative_intensity": null, "raman_active": true, "kinetic_energy": "O 83%", "motion": "stretches Ti–O"}, {"frequency_cm-1": 472, "symmetry": "B3u (∥ a)", "relative_intensity": 2, "raman_active": false, "kinetic_energy": "O 95%", "motion": "stretches Ti–O"}, {"frequency_cm-1": 477, "symmetry": "B2u (∥ b)", "relative_intensity": 4, "raman_active": false, "kinetic_energy": "O 79%"}, {"frequency_cm-1": 479, "symmetry": "Ag", "relative_intensity": null, "raman_active": true, "kinetic_energy": "O 89%"}, {"frequency_cm-1": 483, "symmetry": "B3g", "relative_intensity": null, "raman_active": true, "kinetic_energy": "O 98%", "motion": "stretches Ti–O"}, {"frequency_cm-1": 493, "symmetry": "B2u (∥ b)", "relative_intensity": 0, "raman_active": false, "kinetic_energy": "O 78%, Ti 21%"}, {"frequency_cm-1": 493, "symmetry": "B1u (∥ c)", "relative_intensity": 8, "raman_active": false, "kinetic_energy": "O 98%", "motion": "stretches Ti–O"}, {"frequency_cm-1": 497, "symmetry": "Ag", "relative_intensity": null, "raman_active": true, "kinetic_energy": "O 79%, Ti 20%"}, {"frequency_cm-1": 511, "symmetry": "B2u (∥ b)", "relative_intensity": 32, "raman_active": false, "kinetic_energy": "O 97%", "motion": "stretches Ti–O"}, {"frequency_cm-1": 543, "symmetry": "B3g", "relative_intensity": null, "raman_active": true, "kinetic_energy": "O 88%", "motion": "stretches Cr–O"}, {"frequency_cm-1": 552, "symmetry": "B3u (∥ a)", "relative_intensity": 28, "raman_active": false, "kinetic_energy": "O 97%", "motion": "stretches Cr–O and Ti–O"}, {"frequency_cm-1": 553, "symmetry": "B1g", "relative_intensity": null, "raman_active": true, "kinetic_energy": "O 97%", "motion": "stretches Cr–O and Ti–O"}, {"frequency_cm-1": 555, "symmetry": "B1u (∥ c)", "relative_intensity": 28, "raman_active": false, "kinetic_energy": "O 91%", "motion": "stretches Cr–O"}, {"frequency_cm-1": 621, "symmetry": "B3u (∥ a)", "relative_intensity": 10, "raman_active": false, "kinetic_energy": "O 94%", "motion": "stretches Cr–O"}, {"frequency_cm-1": 705, "symmetry": "Ag", "relative_intensity": null, "raman_active": true, "kinetic_energy": "O 89%", "motion": "stretches Ti–O"}, {"frequency_cm-1": 715, "symmetry": "B2u (∥ b)", "relative_intensity": 0, "raman_active": false, "kinetic_energy": "O 88%", "motion": "stretches Ti–O and Cr–O"}, {"frequency_cm-1": 738, "symmetry": "Ag", "relative_intensity": null, "raman_active": true, "kinetic_energy": "O 94%", "motion": "stretches Ti–O and Cr–O"}, {"frequency_cm-1": 756, "symmetry": "B2u (∥ b)", "relative_intensity": 0, "raman_active": false, "kinetic_energy": "O 96%", "motion": "stretches Cr–O"}]}}, "structure": {"cell": {"a": 5.611, "b": 27.81, "c": 3.951}, "sites": [["Ba", "2a", 0, 0, 0], ["Ba", "4i", 0, 0.3977, 0], ["La", "4i", 0, 0.2029, 0], ["Cr", "4j", 0, 0.2988, 0.5], ["Ti", "2c", 0.5, 0, 0.5], ["Ti", "4j", 0, 0.1025, 0.5], ["O", "2b", 0.5, 0, 0], ["O", "4f", 0.25, 0.25, 0.5], ["O", "4i", 0, 0.1042, 0], ["O", "4i", 0, 0.295, 0], ["O", "8q", 0.2366, 0.1533, 0.5], ["O", "8q", 0.2494, 0.4489, 0.5]], "relaxed_in": "r²SCAN+U (U = 1 eV on Cr and 1.4 eV on Ti)", "starting_structure": "a calculated one from the Materials Project"}, "ground_state": {"method": "r²SCAN+U", "program": "dft", "energy_above_hull_meV_per_atom": 13, "magnetic_order": "antiferromagnetic"}, "notes_on_the_results": {"notes": ["The second strongest line, at 66i cm⁻¹, is 80% as strong as the strongest, so a small error could make them change places. No line or strength counts as a value, since the structure is unstable.", "The Born charges, as means over directions and each element's atoms, are 2.81 for Ba, 4.37 for La, 3.59 for Cr, 6.76 for Ti and −2.97 for O. A line's dipole needn't follow from the mean Born charges, since their principal values run from −5.61 to −2.01 for O.", "An imaginary frequency means that in r²SCAN+U the crystal would distort along that vibration. Moving the atoms along the vibration at 66i cm⁻¹ would lower the space group to Cmm2."]}, "run_times": {"this_property": ["r²SCAN+U finite-difference Γ-point phonons with their ground state (50 atoms, 25 k-points, spin-polarised): 13 min on 16 vCPUs (AMD EPYC).", "r²SCAN+U single point with Berry-phase polarisation, 35 runs (50 atoms, 5×5×5 k-mesh, spin-polarised): 61 s to 9.1 min each on 16 vCPUs, summing to 2.0 h.", "HSE06 single point (50 atoms, 15 k-points, spin-polarised): 1.7 min on 16 vCPUs (AMD EPYC).", "HSE06 DFPT permittivity and Born charges with their ground state (50 atoms, 15 k-points, spin-polarised): 1.9 h on 32 vCPUs (AMD EPYC).", "Together these used 97 vCPU-hours."]}}